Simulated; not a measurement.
{"capacitor": "A film of polar (Pca2₁) ZrO₂ (111), 6 cation planes thick, at the polar bulk's lattice, between Ru(0001) electrodes, with 1/2 N added for each outermost cation at the top face", "model": "It's a periodic stack at 0 K, which starts as one domain with abrupt, coherent interfaces, though the search may move their outermost anions. One slab of the electrode joins the film's top to the next image's bottom, which shorts the capacitor. The cell's area is 45.7 Å², each plane has 4 of the film's cations, and the electrodes are strained onto it. Unless a change is named, the film starts stoichiometric, with each face ending in a whole plane of O, one for each outermost cation. Its polar axis is at about 55° to its normal. Polarisation is counted from the cubic fluorite's, with every O kept between its two planes of cations.", "method": "Plane-wave PAW DFT in VASP 6.6.1 at 520 eV, with 4 irreducible k-points, Gaussian smearing of 0.15 eV and no spin. For each face the learned potential PET-MAD proposed structures, from a basin-hopping search of the registry and the outermost atoms' places, at one orientation of the electrode. Where it found several low ones, they were ranked by three DFT steps each, in a film of 4 cation planes whose middle was held as in the bulk. The whole stack's atoms and its third cell vector were then relaxed in r²SCAN+rVV10, with PET-MAD proposing the steps. Every other method is a single point on that structure. A barrier is the distance from the Fermi level to the film's band edge, extrapolated to its outermost cations along the straight line of the electrostatic potential at its middle's atoms, whose slope is the field. In a polar (001) fluorite that line is fitted with a tail from each face, which falls to 31% a plane, so its field is the one that the middle would have without the faces' distortions. r²SCAN+rVV10's edges are those of a crystal that repeats the film's middle, on a Γ-centred mesh and without spin–orbit coupling. Each other method's edges are those, moved by its difference from r²SCAN+rVV10 in the bulk. r²SCAN+rVV10, PBEsol, LDA and RPBE, whose gaps are too small, are each self-consistent in the whole stack, as is TASK, whose gap is wider. The values with HSE06's edges keep r²SCAN+rVV10's potential and Fermi level in the stack. The polarisation is the Berry phase of the crystal that repeats the middle, and the displacement field adds the electrons' response to the film's field, by PBEsol's optical permittivity. A layer's offset is null where it lacks a fifth or more of the bulk's anions. A contact is a pair within 1.2 times the sum of its covalent radii, and isn't a bond where anions lie between two metals.", "known_errors": "These ideal interfaces miss our marks against measured ones, which are rough, oxidised and full of defects. Our 52 barriers with HSE06's edges are a mean of 0.6 eV (28%) off, counting three that we couldn't calculate as wholly wrong, and their changes between electrodes 0.47 eV (94%), with 71% of signs right. In GaN the Fermi level always came out too near the valence band, by up to 1.2 eV. In our own tests, HSE06 in the whole stack differed from its edges alone by a mean of 0.15 eV, and by up to 0.7 (25%). An electrode twice as thick moved two stacks' barriers by up to 0.07 eV (3%), and Quantum ESPRESSO matched VASP's PBEsol barriers to a mean of 0.01 eV (under 1%). The barriers' changes on switching also miss our mark. Eight are a mean of 0.7 eV (130%) from measured ones, which is worse than guessing no change. SrRuO₃'s screening length on BaTiO₃ is 2.1 and 3.4 times two measured ones. An electrode twice as thick moved two stacks' changes by 0.05 eV (14 and 10%). The four built-in voltages that we checked against measurements were a mean of 1.3 V (about 190%) off, and two had the wrong sign. These energies have no measured values to be checked against. Faces of nearly the same energy can have very different barriers, and the search can miss a lower one. Between HfO₂, Hf₀.₅Zr₀.₅O₂ and ZrO₂ on one electrode, beyond the usual shift between those films, 30% of the barriers differed by over 0.25 eV (14% of their mean), and the worst by 2.5 eV, which can reverse the change on switching. So such a difference may come from the face that was found, and not from the film or electrode.", "numerical_checks": {"polarised_upwards": "The relaxation took 6 DFT points, and left a largest force of 0.024 eV/Å. A single point with spin ended with no moment over 0.05 µB. A finer k-mesh moves PBEsol's barriers by up to 0.015 eV (0.4% of its gap), and the voltage across the film from 0.315 to 0.330 V (by 5%).", "polarised_downwards": "The relaxation took 5 DFT points, and left a largest force of 0.024 eV/Å. A single point with spin ended with no moment over 0.05 µB. A finer k-mesh moves PBEsol's barriers by up to 0.008 eV (0.2% of its gap), and the voltage across the film from 0.027 to 0.037 V (by 39%)."}, "the_film's_bulk": {"lattice": "stress-free", "atoms_in_its_cell": 12, "that_cell's_r²SCAN+rVV10_edges_A": [5.269, 5.059, 5.081], "angles_deg": [90.0, 90.0, 90.0], "gaps_eV": {"r²SCAN+rVV10": 4.39, "PBEsol": 3.83, "LDA": 3.79, "RPBE": 3.93, "TASK": 5.1, "HSE06": 5.53}, "the_polar_phase's_r²SCAN+rVV10_polarisation_across_the_film_uC_per_cm2": 31.7, "its_PBEsol_optical_permittivity": 5.53}, "the_electrodes": {"crystal": "hcp Ru", "face": "Ru(0001)", "r²SCAN+rVV10_bulk_a_b_c_A": [2.699, 2.699, 4.255], "principal_strains_to_fit_the_film_percent": [3.1, 0.4], "atomic_planes": 6, "atoms_in_its_first_plane": {"Ru": 7}}, "on_switching": {"about": "Each polarity has its own lowest interfaces, so these include any change in their bonding or registry, which a real electrode may not follow. The effective screening length is ε₀ times the barrier's change over the displacement field's, and is negative where that bonding outweighs the imperfect screening.", "the_bottom_electrode": {"electron_barrier_with_the_polarisation_pointing_away_less_towards_it_eV": {"r²SCAN+rVV10": -0.19, "PBEsol": -0.17, "LDA": -0.17, "RPBE": -0.17, "TASK": -0.21, "the_methods_agree_in_sign": "yes", "PBEsol_on_a_finer_k-mesh": -0.17}, "r²SCAN+rVV10_effective_screening_length_A": -0.024}, "the_top_electrode": {"electron_barrier_with_the_polarisation_pointing_away_less_towards_it_eV": {"r²SCAN+rVV10": -0.13, "PBEsol": -0.12, "LDA": -0.12, "RPBE": -0.11, "TASK": -0.12, "the_methods_agree_in_sign": "yes", "PBEsol_on_a_finer_k-mesh": -0.13}, "r²SCAN+rVV10_effective_screening_length_A": -0.016}, "built-in_voltage_as_the_top's_electron_barrier_less_the_bottom's_interpolated_to_no_displacement_field_V": {"r²SCAN+rVV10": 0.17, "PBEsol": 0.15, "LDA": 0.16, "RPBE": 0.15, "TASK": 0.2, "the_methods_agree_in_sign": "yes"}, "mean_of_the_two_electron_barriers_upwards_less_downwards_eV": {"r²SCAN+rVV10": -0.03, "PBEsol": -0.03, "LDA": -0.02, "RPBE": -0.03, "TASK": -0.04, "the_methods_agree_in_sign": "too close to tell"}, "energy_polarised_upwards_less_downwards_J_per_m2": {"r²SCAN+rVV10": -0.45, "PBEsol": -0.44, "LDA": -0.46, "RPBE": -0.36, "the_methods_agree_in_sign": "yes", "PBEsol_on_a_finer_k-mesh": -0.44}, "r²SCAN+rVV10_voltage_on_the_top_electrode_that_would_make_both_equally_stable_to_first_order_V": 0.64}, "what_the_change_does": {"about": "These are against the same capacitor with no change. The changed face was searched afresh, so they include any change in its reconstruction or registry, which can outweigh a small change's own effect. The N comes from N₂ at 0 K, with no zero-point energy or correction of the molecule's binding.", "without_the_change": "It stays polar, with 112% of the bulk's polarisation across its middle.", "polarised_upwards": {"outcome": "It stays polar, with 121% of the bulk's polarisation across its middle.", "shift_of_the_top's_electron_barrier_eV": {"r²SCAN+rVV10": 0.18, "PBEsol": 0.18, "LDA": 0.18, "RPBE": 0.17, "TASK": 0.2, "the_methods_agree_in_sign": "yes"}, "energy_of_the_change_eV_for_each_atom_added": {"r²SCAN+rVV10": -1.17, "PBEsol": -1.12, "LDA": -1.47, "RPBE": -0.41, "the_methods_agree_in_sign": "yes", "PBEsol_on_a_finer_k-mesh": -1.14}}, "polarised_downwards": {"outcome": "It stays polar, with 99% of the bulk's polarisation across its middle.", "shift_of_the_top's_electron_barrier_eV": {"r²SCAN+rVV10": 0.28, "PBEsol": 0.25, "LDA": 0.26, "RPBE": 0.25, "TASK": 0.32, "the_methods_agree_in_sign": "yes"}, "energy_of_the_change_eV_for_each_atom_added": {"r²SCAN+rVV10": -0.53, "PBEsol": -0.49, "LDA": -0.82, "RPBE": 0.09, "the_methods_agree_in_sign": "no", "PBEsol_on_a_finer_k-mesh": -0.51}}}, "polarised_upwards": {"outcome": "It stays polar, with 121% of the bulk's polarisation across its middle.", "between_the_outermost_cation_planes_A": 14.78, "barriers_at_the_bottom_and_top_eV": {"HSE06's edges on r²SCAN+rVV10's line-up": {"for_electrons": [2.1, 2.45], "for_holes": [3.43, 3.08]}, "r²SCAN+rVV10": {"for_electrons": [1.69, 2.04], "for_holes": [2.71, 2.36]}, "PBEsol": {"for_electrons": [1.44, 1.75], "for_holes": [2.39, 2.08]}, "LDA": {"for_electrons": [1.39, 1.71], "for_holes": [2.4, 2.08]}, "RPBE": {"for_electrons": [1.5, 1.8], "for_holes": [2.44, 2.13]}, "TASK": {"for_electrons": [2.03, 2.4], "for_holes": [3.08, 2.7]}, "PBEsol_on_a_finer_k-mesh": {"for_electrons": [1.44, 1.77], "for_holes": [2.39, 2.06]}}, "upward_field_in_the_film_MV_per_cm": {"r²SCAN+rVV10": 2.3, "PBEsol": 2.1, "LDA": 2.2, "RPBE": 2.1, "TASK": 2.6}, "r²SCAN+rVV10_in_the_middle": {"upward_polarisation_of_its_structure_at_no_field_uC_per_cm2": 38.3, "upward_displacement_field_uC_per_cm2": 39.4, "strain_across_the_film_percent": -0.2}, "r²SCAN+rVV10_cation_planes_from_the_bottom": {"height_A": [0.0, 2.98, 5.94, 8.9, 11.85, 14.78], "cations'_offset_above_their_layer's_anions_A": [0.18, 0.2, 0.2, 0.19, 0.2, 0.24], "that_offset_in_the_bulk_A": [0.17, 0.17, 0.17, 0.17, 0.17, 0.17], "states_at_the_Fermi_level_per_eV_and_cation": [0.081, 0.0044, 0.00023, 0.00017, 0.0031, 0.061], "nearest_phase_of_each_layer": ["polar upwards", "polar upwards", "polar upwards", "polar upwards", "polar upwards", "polar upwards, but distorted"], "cations'_mean_Bader_charge_e": [2.58, 2.68, 2.68, 2.68, 2.68, 2.58]}, "r²SCAN+rVV10_interfaces": {"bottom": {"outermost_cations_to_the_electrode's_first_plane_A": 2.9, "that_plane's_buckling_A": 0.17, "outermost_non-metals'_heights_beyond_those_cations_A": {"O": [0.74, 0.83, 0.86, 0.99]}, "contacts_from_the_film_to_the_electrode": [{"pair": "O–Ru", "per_nm2": 10.9, "shortest_and_mean_A": [1.98, 2.17]}, {"pair": "Zr–Ru", "per_nm2": 32.8, "shortest_and_mean_A": [2.97, 3.45]}], "Bader_charge_of_the_electrode's_nearer_half_e_per_nm2": 1.47, "outermost_non-metals'_mean_Bader_charges_e": {"O": -1.25}, "search": "Of 192 structures relaxed on PET-MAD, no other was distinct and low enough to try in DFT."}, "top": {"outermost_cations_to_the_electrode's_first_plane_A": 2.88, "that_plane's_buckling_A": 0.18, "outermost_non-metals'_heights_beyond_those_cations_A": {"N": [1.61, 1.75], "O": [-0.64, 0.73, 0.76, 0.97]}, "contacts_from_the_film_to_the_electrode": [{"pair": "N–Ru", "per_nm2": 13.1, "shortest_and_mean_A": [1.92, 2.01]}, {"pair": "O–Ru", "per_nm2": 6.6, "shortest_and_mean_A": [2.15, 2.17]}, {"pair": "Zr–Ru", "per_nm2": 28.4, "shortest_and_mean_A": [2.86, 3.39]}], "Bader_charge_of_the_electrode's_nearer_half_e_per_nm2": 3.45, "outermost_non-metals'_mean_Bader_charges_e": {"N": -1.15, "O": -1.27}, "search": "PET-MAD relaxed 192 structures, and DFT tried 4. In J/m² over the chosen one they had 0.00, 0.12, 0.18, 0.25 in r²SCAN+rVV10, roughly, and 0.00, 0.14, 0.17, 0.22 on PET-MAD."}}, "r²SCAN+rVV10_structure": {"formula": "O48Zr24N2Ru42", "cell_A": [[-3.504, 6.256, 0.0], [-7.305, 0.0, 0.0], [-2.192, -0.066, 30.985]], "only_these_atoms_are_printed": "those from 0.7 Å inside the outermost cations' planes to 3.7 Å outside", "atoms_x_y_z_A": "Ru -5.84 2.96 -2.96; Ru -7.88 4.72 -2.95; Ru -3.81 1.16 -2.93; Ru -6.34 0.38 -2.92; Ru -1.18 2.01 -2.89; Ru -3.28 3.85 -2.84; Ru -5.36 5.61 -2.79; O -7.86 4.49 -0.99; O -1.06 1.63 -0.86; O -5.64 1.06 -0.83; O -3.31 4.20 -0.74; O -5.50 5.36 -0.45; Zr -3.53 6.21 -0.10; Zr -5.21 3.19 -0.07; Zr -7.37 6.23 -0.01; Zr -8.98 3.23 0.18; O -3.54 2.00 0.50; O -8.64 3.77 14.14; O -5.04 5.52 14.20; Zr -6.78 4.39 14.69; Zr -3.20 4.33 14.71; Zr -0.98 1.32 14.75; Zr -4.78 1.37 14.96; O -6.67 0.10 15.51; O -2.76 1.87 15.54; O -4.92 3.45 15.74; N -7.42 5.68 16.39; N -7.86 2.82 16.53; Ru -1.91 1.74 17.57; Ru -8.51 4.42 17.59; Ru -10.57 6.15 17.61; Ru -4.00 3.52 17.69; Ru -5.91 5.35 17.71; Ru -6.37 2.57 17.72; Ru -4.46 0.83 17.75"}}, "polarised_downwards": {"outcome": "It stays polar, with 99% of the bulk's polarisation across its middle.", "between_the_outermost_cation_planes_A": 14.8, "barriers_at_the_bottom_and_top_eV": {"HSE06's edges on r²SCAN+rVV10's line-up": {"for_electrons": [2.29, 2.32], "for_holes": [3.23, 3.2]}, "r²SCAN+rVV10": {"for_electrons": [1.88, 1.91], "for_holes": [2.5, 2.47]}, "PBEsol": {"for_electrons": [1.61, 1.63], "for_holes": [2.21, 2.18]}, "LDA": {"for_electrons": [1.56, 1.6], "for_holes": [2.21, 2.18]}, "RPBE": {"for_electrons": [1.67, 1.69], "for_holes": [2.25, 2.23]}, "TASK": {"for_electrons": [2.23, 2.28], "for_holes": [2.86, 2.81]}, "PBEsol_on_a_finer_k-mesh": {"for_electrons": [1.6, 1.64], "for_holes": [2.21, 2.17]}}, "upward_field_in_the_film_MV_per_cm": {"r²SCAN+rVV10": 0.2, "PBEsol": 0.2, "LDA": 0.2, "RPBE": 0.2, "TASK": 0.3}, "r²SCAN+rVV10_in_the_middle": {"upward_polarisation_of_its_structure_at_no_field_uC_per_cm2": -31.4, "upward_displacement_field_uC_per_cm2": -31.3, "strain_across_the_film_percent": 0.0}, "r²SCAN+rVV10_cation_planes_from_the_bottom": {"height_A": [0.0, 2.94, 5.91, 8.87, 11.84, 14.8], "cations'_offset_above_their_layer's_anions_A": [-0.22, -0.17, -0.17, -0.17, -0.17, -0.18], "that_offset_in_the_bulk_A": [-0.17, -0.17, -0.17, -0.17, -0.17, -0.17], "states_at_the_Fermi_level_per_eV_and_cation": [0.1, 0.0047, 0.00027, 0.00012, 0.0016, 0.03], "nearest_phase_of_each_layer": ["polar downwards, but distorted", "polar downwards", "polar downwards", "polar downwards", "polar downwards", "polar downwards"], "cations'_mean_Bader_charge_e": [2.53, 2.68, 2.68, 2.68, 2.68, 2.64]}, "r²SCAN+rVV10_interfaces": {"bottom": {"outermost_cations_to_the_electrode's_first_plane_A": 2.81, "that_plane's_buckling_A": 0.16, "outermost_non-metals'_heights_beyond_those_cations_A": {"O": [-0.28, 0.67, 0.75, 0.8]}, "contacts_from_the_film_to_the_electrode": [{"pair": "O–Ru", "per_nm2": 6.6, "shortest_and_mean_A": [2.03, 2.08]}, {"pair": "Zr–Ru", "per_nm2": 30.6, "shortest_and_mean_A": [2.97, 3.37]}], "Bader_charge_of_the_electrode's_nearer_half_e_per_nm2": -0.64, "outermost_non-metals'_mean_Bader_charges_e": {"O": -1.28}, "search": "PET-MAD relaxed 192 structures, and DFT tried 4. In J/m² over the chosen one they had 0.01, 0.00, 0.11, 0.26 in r²SCAN+rVV10, roughly, and -0.00, 0.00, 0.07, 0.27 on PET-MAD."}, "top": {"outermost_cations_to_the_electrode's_first_plane_A": 3.09, "that_plane's_buckling_A": 0.28, "outermost_non-metals'_heights_beyond_those_cations_A": {"N": [2.07, 2.1], "O": [0.63, 0.7, 1.04, 1.35]}, "contacts_from_the_film_to_the_electrode": [{"pair": "N–Ru", "per_nm2": 13.1, "shortest_and_mean_A": [1.89, 1.95]}, {"pair": "O–Ru", "per_nm2": 8.8, "shortest_and_mean_A": [2.18, 2.24]}, {"pair": "Zr–Ru", "per_nm2": 26.3, "shortest_and_mean_A": [3.07, 3.52]}], "Bader_charge_of_the_electrode's_nearer_half_e_per_nm2": 5.14, "outermost_non-metals'_mean_Bader_charges_e": {"N": -1.01, "O": -1.25}, "search": "PET-MAD relaxed 192 structures, and DFT tried 4. In J/m² over the chosen one they had 0.00, 0.02, 0.13, 0.14 in r²SCAN+rVV10, roughly, and 0.00, 0.06, 0.07, 0.09 on PET-MAD."}}, "r²SCAN+rVV10_structure": {"formula": "O48Zr24N2Ru42", "cell_A": [[-3.504, 6.256, 0.0], [-7.305, 0.0, 0.0], [-1.716, 1.788, 31.131]], "only_these_atoms_are_printed": "those from 0.7 Å inside the outermost cations' planes to 3.7 Å outside", "atoms_x_y_z_A": "Ru -8.18 2.09 -2.88; Ru -6.08 0.31 -2.85; Ru -5.49 2.93 -2.82; Ru -2.86 3.83 -2.82; Ru -3.41 1.22 -2.79; Ru -7.62 4.78 -2.78; Ru -4.80 5.76 -2.72; O -5.72 2.78 -0.80; O -7.79 4.51 -0.75; O -4.17 6.07 -0.67; Zr -5.85 4.82 -0.09; Zr -9.69 4.88 -0.04; Zr -7.51 1.89 0.02; Zr -4.00 1.90 0.11; O -2.08 2.65 0.28; O -5.72 0.66 0.56; O -7.33 4.21 14.22; Zr -1.77 2.98 14.70; Zr -5.57 3.02 14.74; Zr -6.91 6.18 14.81; O -5.16 0.88 14.91; Zr -10.72 6.25 14.93; O -5.13 5.04 15.43; O -7.35 1.99 15.50; O -9.77 4.63 15.84; O -2.65 1.61 16.15; N -7.31 4.93 16.87; N -5.10 2.82 16.90; Ru -5.57 4.56 17.71; Ru -10.28 5.41 17.85; Ru -6.35 1.70 17.86; Ru -3.46 2.63 17.90; Ru -1.53 0.99 17.92; Ru -8.33 3.62 17.93; Ru -4.24 0.13 17.99"}}, "run_times": ["r²SCAN+rVV10 relaxation of the film's bulk crystal in VASP (12 atoms): 715 s on 32 vCPUs (AMD EPYC).", "r²SCAN+rVV10, PBEsol, LDA, RPBE, TASK band edges of the film's bulk crystal in VASP (12 atoms): 106 s on 32 vCPUs (AMD EPYC).", "HSE06 band edges of the film's bulk crystal in VASP (12 atoms): 2,530 s on 32 vCPUs (AMD EPYC).", "r²SCAN+rVV10 Berry phases and PBEsol optical permittivity of the film's bulk crystal in VASP (12 atoms): 964 s on 32 vCPUs (AMD EPYC).", "r²SCAN+rVV10 relaxation of an electrode's bulk crystal in VASP (2 atoms): 217 s on 16 vCPUs (AMD EPYC).", "r²SCAN+rVV10 relaxation and single points of a molecule in VASP (2 atoms): 178 s on 16 vCPUs (AMD EPYC).", "search for an interface's structure with the learned potential PET-MAD, 4 runs (78 to 80 atoms): 400 to 448 s each on 32 vCPUs (AMD EPYC).", "first relaxation of a capacitor with the learned potential PET-MAD, 15 runs (90 to 116 atoms): 13 to 20 s each on 8 vCPUs (AMD EPYC, Intel Xeon).", "r²SCAN+rVV10 relaxation of a capacitor in VASP, with steps from PET-MAD, 15 runs (90 to 116 atoms): 1,315 to 3,778 s each on 32 vCPUs (AMD EPYC, Intel Xeon).", "r²SCAN+rVV10 single point of a capacitor in VASP, with Bader charges by critic2, 3 runs (114 to 116 atoms): 679 to 1,053 s each on 32 vCPUs (AMD EPYC, Intel Xeon).", "PBEsol, LDA, RPBE single points of a capacitor in VASP, 3 runs (114 to 116 atoms): 927 to 1,193 s each on 32 vCPUs (AMD EPYC, Intel Xeon).", "PBEsol single point of a capacitor in VASP, 3 runs (114 to 116 atoms): 764 to 1,060 s each on 32 vCPUs (AMD EPYC, Intel Xeon).", "r²SCAN+rVV10 single point of a capacitor with spin in VASP, 3 runs (114 to 116 atoms): 1,905 to 2,539 s each on 32 vCPUs (AMD EPYC, Intel Xeon).", "TASK single point of a capacitor in VASP, 3 runs (114 to 116 atoms): 908 to 1,018 s each on 32 vCPUs (AMD EPYC, Intel Xeon).", "r²SCAN+rVV10 band edges and Berry phase of a crystal that repeats the film's middle in VASP, 3 runs (12 atoms): 99 to 120 s each on 32 vCPUs (AMD EPYC)."]}